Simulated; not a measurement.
{"formula": "CuAs2O6", "space_group": "C2/m", "property": "magnetic ground state among collinear orders", "method": {"name": "r²SCAN+U (U = 3 eV on Cu)", "program": "dft", "known_error": "It can choose the wrong order, or give one to a crystal that really has none, and on three antiferromagnets of divalent Cu in our tests, r²SCAN with a U made the strongest coupling 1.3 to 1.9 times the measured one. Its competing phases and elements may have used one too. Put on one zero, their energies agreed within 0.13 meV per atom in nine of ten, but about one magnetic run in fifty ended in another state."}, "notes": ["The moments are spins alone, and a site's is that within a sphere whose radius is about 0.4 of its atom's shortest bond.", "A label such as O1 counts that element's sites, in the structure's order.", "In our tests on ten oxides and oxychlorides of divalent Cu, the gap in r²SCAN with a U missed measured ones by 0.4 eV on average, and was from 1.0 too narrow to 0.4 too wide.", "With a U, an order of the d orbitals can distort a crystal far more than it really does."], "caution": "Some of these results are doubtful; see the notes after them.", "structure": {"cell": {"a": 4.738, "b": 8.378, "c": 4.507, "beta": 94.78}, "sites": [["Cu", "2a", 0, 0, 0], ["As", "4h", 0, 0.3319, 0.5], ["O", "4i", 0.3474, 0, 0.2738], ["O", "8j", 0.1992, 0.182, 0.724]], "relaxed_in": "r²SCAN+U (U = 3 eV on Cu)", "starting_structure": "a calculated one, made by putting other elements into a structure from the Materials Project or the Crystallography Open Database and relaxing it with the learned potential PET-OMat"}, "values": {"magnetic_order": "antiferromagnetic", "kind_of_order_is_decided_in_this_method": true, "net_moment_μB_per_formula_unit": 0.0, "site_moments_μB": {"Cu": [0.78, -0.78], "O1": [0.04, -0.04]}, "list_of_orders": [{"order": "the ground state's order (spins opposed in all of the Cu–Cu pairs at 4.51 Å, none at 4.74 Å and none at 4.81 Å)", "energy_meV_per_magnetic_atom": -7.2}, {"order": "spins opposed in none of the Cu–Cu pairs at 4.51 Å, all at 4.74 Å and half at 4.81 Å", "energy_meV_per_magnetic_atom": -7.1}, {"order": "spins opposed in all of the Cu–Cu pairs at 4.51 Å, none at 4.74 Å and all at 4.81 Å", "energy_meV_per_magnetic_atom": -7.0}, {"order": "spins opposed in half of the Cu–Cu pairs at 4.51 Å, all at 4.74 Å and half at 4.81 Å", "energy_meV_per_magnetic_atom": -3.5}, {"order": "parallel spins", "energy_meV_per_magnetic_atom": 0}]}, "ground_state": {"method": "r²SCAN+U", "program": "dft", "energy_above_hull_meV_per_atom": 0}, "notes_on_the_results": {"notes": ["By their coarse meshes of k-points, the list's energies can be several meV off.", "The crystal's relaxation began in space group P-31m with 9 atoms in the primitive cell, and didn't keep that symmetry.", "Learned potentials relaxed some other structures of this formula and put them higher, and DFT didn't calculate them, so one may still be lower.", "Spins are opposed in all of the Cu–Cu pairs at 4.51 Å and in none at 4.74 Å. The spins form alternating (001) layers, 4.5 Å apart.", "This is the lowest state found from eight collinear starts. The list's distances and energies, per Cu, are from rougher runs with fewer k-points, on the structure relaxed from parallel spins. With the full k-points, and relaxed only where that promised a gain, this state lies 7.2 meV per Cu below parallel spins. Relaxing this order promised next to no gain, so its structure is the one to which the parallel start relaxed. The list leaves out further states, from −0.5 up.", "The electrons with a U may settle in several states, and this is the lowest that a search found in this cell. The orbitals with a U have less symmetry than the starting structure, and the atoms were free to follow. A run that starts from free atoms' orbitals, with high parallel spins, ends instead in a metal. That lies 38 meV per atom above the lowest state that a search of the orbitals finds, with both on a starting guess that a learned potential had relaxed and DFT hadn't."]}}